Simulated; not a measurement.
{"formula": "YAg2", "space_group": "I4/mmm", "property": "an error bar on a formation energy", "method": {"name": "BEEF-vdW's ensemble, starting from the crystal as relaxed in r²SCAN", "program": "VASP 6.6.1", "settings": {"compare": "elements"}, "run_in": "BEEF-vdW", "as_run": ["Energies in BEEF-vdW, by VASP. Each spread is one standard deviation over its ensemble of functionals, with the structures and densities held.", "The crystal was relaxed again in BEEF-vdW, without spin, as its ground state had no moments, and its volume grew by 5.0%."], "by_quantity": ["formation energy: BEEF-vdW, with its ensemble's spread"], "in_general": "The crystal, its elements and competing phases are relaxed in BEEF-vdW, which has an ensemble of variants (Wellendorff et al., 2012). All variants are GGAs with the same dispersion, so their spread misses shared errors. Of our 124 nonmagnetic compounds, 65% had a measured enthalpy within one spread. BEEF-vdW's formation enthalpies averaged 0.18 eV per atom too shallow for insulators, 0.12 for carbides, nitrides and borides, and about right for intermetallics. VASP gives the energies, their parts, forces and stresses, and ASE makes the ensemble's members from the parts. Our own scripts step the structures to their minima, take differences between phases, and work out the members' spread and shares."}, "notes": ["Energies in BEEF-vdW, by VASP. Each spread is one standard deviation over its ensemble of functionals, with the structures and densities held.", "It wasn't set against any competing phase."], "structure": {"cell": {"a": 3.715, "c": 9.226}, "sites": [["Y", "2a", 0, 0, 0], ["Ag", "4e", 0, 0, 0.3291]], "relaxed_in": "r²SCAN", "starting_structure": "a calculated one from the Materials Project"}, "values": {"formation_energy_in_BEEF-vdW_in_eV_per_atom": -0.32, "spread_of_the_formation_energy_over_BEEF-vdW's_ensemble_in_eV_per_atom": 0.097}, "notes_on_the_results": {"notes": ["The crystal was relaxed again in BEEF-vdW, without spin, as its ground state had no moments, and its volume grew by 5.0%.", "Formation energy: −0.320 eV per atom, with a spread of 0.097, from hcp Y (space group P6_3/mmc) and fcc Ag (space group Fm-3m)."], "on_the_method": {"uncertainty_of_the_calculation": {"formation energy": "0.1 eV per atom"}}}, "run_times": {"this_calculation": ["VASP, BEEF-vdW single point (3 atoms, 75 k-points, light settings): 9 s on 16 vCPUs (AMD EPYC).", "The learned potential PET-OMat, finite-difference Hessian to precondition DFT's relaxation, 2 runs (3 atoms): 9 s each on 4 vCPUs (AMD EPYC).", "VASP, BEEF-vdW relaxation, 2 runs (3 atoms): 74 s (288 k-points, 4 steps) and 2.3 min (1,600 k-points, 3 steps) on 16 vCPUs.", "VASP, BEEF-vdW single point with its error ensemble, 3 runs: from 16 s (1 atom, 18×18×18 k-mesh) to 1.7 min (3 atoms, 1,600 k-points) on 16 vCPUs (Intel Xeon), summing to 2.6 min.", "Together these used 1.7 vCPU-hours."]}}